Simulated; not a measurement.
{"title": "Ca dissolved in TiSi", "series": ["Ca in silicides, on a metal's site", "Ca in silicides, on a non-metal's site", "Guests in TiSi, on the Si site", "Guests in TiSi, on the Ti site"], "method": "Plane-wave PAW DFT in our DFT code, in a neutral periodic cell of the ideal crystal, of fixed size, at 0 K, with no zero-point energy or spin–orbit coupling. The learned potential PET-MAD-S 1.6 proposed starting structures, and gives none of the values. r²SCAN relaxed them with quicker settings: a 2×2×2 k-mesh, a smearing of 0.2 eV, coarser grids, larger cores for a host's late metals, and plane waves that fade out around 390 eV. r²SCAN's energies are single points at those structures, on a 6×6×5 mesh (interpolated from a coarser one) with that cutoff at 390 eV and a search for lower electronic and magnetic states, and are extrapolated from a smearing of 0.1 eV to none. PBEsol, RPBE and optB86b-vdW gave single points on the coarse mesh, with spin only where r²SCAN has moments and with those structures stretched to each one's own lattice, and take r²SCAN's correction for the mesh.", "definitions": "A solution energy is that of putting one guest atom in the crystal, and is positive where that costs energy. The guest comes from face-centred cubic Ca. A removed host atom goes to a reservoir at either of two limits. Each is where the host meets that pure element (hexagonal close-packed Ti; diamond-cubic Si) or, if that comes first, where the other element's vacancies cost nothing. Each method has its own limits, which are named as in r²SCAN. These are outer bounds, which ignore antisites, the host's other compounds and any that the guest would form. A relaxation volume is by how much the defect would swell the crystal at a fixed shape (which the bulk modulus also assumes), from the cell's pressure. The strain energy is roughly what that swelling would take off the solution energy, and hasn't been taken off. A route's highest saddle includes the making of any vacancy, and so is its activation energy in equilibrium, along its easiest direction. Routes and sites that aren't listed aren't compared, and may be lower.", "known_errors": "These solution energies haven't been checked against measurements. In compounds, activation energies were on average 51% off the measured ones, and 9 of 10 were too high. That misses our mark for the values. In tests, a final mesh 1.6 times as dense moved 9 solution energies by 0.03 eV on average (0.9% of their size, and 0.06 eV at most). Cells of twice the size moved 15 solution energies by 0.05 eV on average (1.4% of their size, and 0.19 eV at most). VASP in our DFT code's place moved 9 solution energies by 0.01 eV on average (0.3% of their size, and 0.03 eV at most).", "doubts": ["Some of these results are doubtful; see the notes after them."], "host": {"name": "TiSi", "structure": "FeB type", "space_group": "Pnma (62)", "r²SCAN lattice constants, Å": [6.507, 3.631, 4.99], "r²SCAN bulk modulus, GPa": 155, "supercell": "96 sites, at least 11.91 Å from their images", "formation energy, eV per atom": {"r²SCAN": -0.81, "PBEsol": -0.85, "RPBE": -0.74, "optB86b-vdW": -0.77}, "r²SCAN mean Bader charges, e": {"Ti": 1.26, "Si": -1.26}, "r²SCAN chemical potentials, in eV from the pure elements'": {"Ti-rich": {"Ti": 0.0, "Si": -1.61}, "Si-rich": {"Ti": -1.61, "Si": 0.0}}}, "sites": {"on the Ti site": {"solution energy, eV": {"against pure Ti": {"r²SCAN": 2.5, "PBEsol": 2.37, "RPBE": 2.36, "optB86b-vdW": 2.16}, "Ti-rich": {"r²SCAN": 2.5, "PBEsol": 2.37, "RPBE": 2.36, "optB86b-vdW": 2.16}, "Si-rich": {"r²SCAN": 0.89, "PBEsol": 0.66, "RPBE": 0.88, "optB86b-vdW": 0.62}}, "agreement": "r²SCAN, PBEsol, RPBE and optB86b-vdW put its value against pure Ti from 2.16 to 2.50 eV, a spread of 14% of r²SCAN's value.", "in r²SCAN": {"guest's nearest atoms' distances, Å": {"Si": [2.66, 2.67, 2.67, 2.68, 2.68, 2.8, 2.83], "Ti": [3.21, 3.21, 3.24, 3.24, 3.28, 3.28]}, "guest's Bader charge, e": 1.14, "guest's Bader volume, Å³": 11.1, "guest's moment, μB": 0.0, "relaxation volume, Å³": 12.5, "those distances in the perfect crystal, Å": {"Si": [2.56, 2.57, 2.57, 2.57, 2.57, 2.72, 2.76], "Ti": [3.19, 3.19, 3.23, 3.23, 3.23, 3.23]}, "guest's distance from the site, Å": 0.04, "largest move of a host atom, Å": 0.13, "strain energy of the fixed cell, eV": 0.05, "atoms around the guest (x y z from it, Å)": "Si -0.88 0.00 -2.51; Si -1.48 -1.86 1.21; Si -1.48 1.86 1.21; Si 1.94 -1.85 0.11; Si 1.94 1.86 0.11; Si -0.87 0.00 2.67; Si 2.49 0.00 -1.36; Ti -2.31 -1.83 -1.27; Ti -2.31 1.84 -1.27; Ti 1.01 -1.81 -2.49; Ti 1.02 1.82 -2.49; Ti 0.97 -1.83 2.53; Ti 0.97 1.84 2.53"}}, "on the Si site": {"solution energy, eV": {"against pure Si": {"r²SCAN": 5.11, "PBEsol": 5.04, "RPBE": 4.96, "optB86b-vdW": 4.76}, "Ti-rich": {"r²SCAN": 3.5, "PBEsol": 3.33, "RPBE": 3.48, "optB86b-vdW": 3.21}, "Si-rich": {"r²SCAN": 5.11, "PBEsol": 5.04, "RPBE": 4.96, "optB86b-vdW": 4.76}}, "agreement": "r²SCAN, PBEsol, RPBE and optB86b-vdW put its value against pure Si from 4.76 to 5.11 eV, a spread of 7% of r²SCAN's value.", "in r²SCAN": {"guest's nearest atoms' distances, Å": {"Ti": [2.48, 2.66, 2.66, 2.87, 2.87, 3.13], "Si": [2.76, 2.76, 3.18]}, "guest's Bader charge, e": 0.97, "guest's Bader volume, Å³": 12.3, "guest's moment, μB": 0.0, "relaxation volume, Å³": 14.0, "those distances in the perfect crystal, Å": {"Si": [2.39, 2.39], "Ti": [2.56, 2.57, 2.57, 2.57, 2.57, 2.72, 2.76]}, "guest's distance from the site, Å": 0.61, "largest move of a host atom, Å": 0.49, "strain energy of the fixed cell, eV": 0.07, "atoms around the guest (x y z from it, Å)": "Ti 1.14 0.00 -2.20; Ti -1.58 -2.06 -0.54; Ti -1.58 2.07 -0.54; Si -0.55 1.79 2.02; Si -0.55 -1.79 2.03; Ti 1.96 -1.95 0.75; Ti 1.96 1.95 0.75; Ti -2.41 0.00 1.99; Si -3.16 0.00 -0.42; Si 3.20 0.00 -0.44; Ti 0.88 0.00 3.18; Si -0.56 -1.80 -2.93; Si -0.56 1.80 -2.93"}}}, "compared": {"Ti-rich": {"lowest of these sites": {"r²SCAN": "Ti site", "PBEsol": "Ti site", "RPBE": "Ti site", "optB86b-vdW": "Ti site"}, "each route's highest saddle over the guest on its lowest site, eV": {"by Si vacancies": {"r²SCAN": 3.32, "PBEsol": 3.4, "RPBE": 3.31, "optB86b-vdW": 3.43}}}, "Si-rich": {"lowest of these sites": {"r²SCAN": "Ti site", "PBEsol": "Ti site", "RPBE": "Ti site", "optB86b-vdW": "Ti site"}, "each route's highest saddle over the guest on its lowest site, eV": {"by Si vacancies": {"r²SCAN": 8.15, "PBEsol": 8.53, "RPBE": 7.74, "optB86b-vdW": 8.07}}}}, "notes_on_the_results": {"doubts": ["The route by Si vacancies has doubts, which its own record lists."]}, "run_times": ["r²SCAN relaxation of the perfect supercell, in our DFT code (96 atoms): 67 s on 16 vCPUs (AMD EPYC).", "r²SCAN single points at the full cutoff, on the fine mesh with a search for lower electronic states, and on the coarse mesh, in our DFT code, 3 runs (96 atoms): 22 to 28 s each on one H100.", "single points in PBEsol, RPBE, optB86b-vdW, in our DFT code, 3 runs (96 atoms): 10 to 13 s each on one H100.", "relaxations of a reference crystal or molecule in each functional, in our DFT code, 8 runs (2 to 8 atoms): 5 to 53 s each on 8 vCPUs (AMD EPYC, Intel Xeon 6975P-C).", "a search for single sites' forms with the learned potential PET-MAD-S 1.6, which only proposes structures, 2 runs (96 atoms): 55 to 65 s each on 4 vCPUs (AMD EPYC).", "r²SCAN relaxations of one site, in our DFT code, 2 runs (96 atoms): 55 to 71 s each on 8 vCPUs (AMD EPYC 9755)."]}